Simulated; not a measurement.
{"what": "the Si 2p and O 1s XPS lines at a defect", "defect": "a vacancy of O", "place": "4.4 Å into the amorphous SiO₂ from interface 1, amorphous InGaZnO₄ under amorphous SiO₂", "stack": "amorphous SiO₂ on amorphous InGaZnO₄ (model 2)", "series": ["XPS lines: the O vacancy in a stack of amorphous SiO₂ on amorphous InGaZnO₄ (model 2), by its depth at interface 1, amorphous InGaZnO₄ under amorphous SiO₂"], "model": "The clean cell has 245 atoms and is 11.0 × 11.0 Å in the plane. It repeats 14 Å of amorphous InGaZnO₄ and 13 Å of amorphous SiO₂, with no vacuum. The periodic stack has 14 Å of amorphous InGaZnO₄ and 13 Å of amorphous SiO₂, with two abrupt interfaces and no hydrogen. Both glasses were melted and quenched together, with walls to keep their cations from mixing, on the learned potential NEP89, and then annealed on the learned potential PET-MAD, while a restraint kept the layers from polarising along the normal. This one was chosen from 8 that r²SCAN relaxed, by their energies, gaps, built-in fields and odd coordinations. r²SCAN aged it by keeping whichever of 280 local disturbances lowered it, and relaxed its atoms and its period at a fixed area. It is one model of many possible local structures.", "method": "XPS binding energies by ΔSCF in VASP 6.6.1, with plane waves to 420 eV and PAW potentials, in the screened hybrid HSE06, the meta-GGA r²SCAN and the GGA PBEsol, each self-consistent. A binding energy is the total energy with one core electron taken from one atom, less the ground state's, with the atoms held. The valence electrons relax about the hole. The hole is spherical and has no spin, and the other core electrons are frozen, so there are no multiplets, spin–orbit splittings, satellites or widths. The structures were relaxed beforehand in our DFT code's HSE06. The runs have the one k-point (¼, ¼, ¼). The electron leaves the cell, and the hole's periodic images are removed by this study's own solution of Komsa and Pasquarello's model, with the layers' calculated optical permittivities. That leaves a lone hole at its nearest interface, with the thick layer on each side going on for ever, and with any layer of under 8.5 Å between them as it is. No layer has free carriers. The defect has the lowest form that a search found near its site, from starts that were built by rule or proposed by learned potentials. It's named as it was built, and its bonds show what it became. Only a few of the added and near atoms have a hole. Most near ones were picked for a bond to an added atom or for the largest change of their potential in our DFT code, so they aren't typical. Each charge has the spin that a search for lower electronic states found in our DFT code, and keeps it with the hole. Of the charges that stayed at the defect, those given are up to three that HSE06 has lowest as the Fermi level crosses the upper half of the gap of amorphous InGaZnO₄, with the one at its top, and the neutral one of a bare O vacancy. None under −4 was tried, and those over +4 only for some impurities and added protons. The defect's own images are removed by that model too, with static permittivities, and its cell is lined up with the clean stack at the far atoms. The PAW files are Ga_d, In_d, O, Si_GW and Zn. VASP's warning from BRMIX comes once, as a charged cell's run starts from neutral atoms' densities, and is harmless there. Where mixing didn't settle, a run went on by direct minimisation, and any error from FEXCP is that first try's.", "known_errors": "Against measurements, this study's HSE06 values (r²SCAN's at metals) were off on average by 0.32 eV (28.4%) in 55 shifts of atoms at interfaces or defects (with the right sign in 50 of the 51 of 0.3 eV or more), 0.33 eV (12.1%) in 16 shifts between layers (with the right sign in 16 of the 16 of 0.3 eV or more) and 0.42 eV (42% of a typical shift of 1 eV) in 38 lines counted from another element's or from a metal's Fermi level. Our marks are 25% with nine right signs in ten for each of the first two groups, and 0.5 eV for the third. By those, the first misses. Without GeO₂'s values, whose miss led us to change Ge's PAW file, the first group was 0.29 eV (26.6%) off, and the first misses. 49 more measured values have no calculated one. A measured peak's assignment to a bonding is itself often inferred, and some were measured on another shell, as Ga's and Ge's 3d. Of the shifts in the first two groups, Si's 36 were 0.20 eV (10.8%) off; O's 12 were 0.50 eV (32.1%) off. As a test of the frozen core, HSE06's shifts between gas molecules were set against all-electron ΔSCF in PySCF: Si 2p was, on average over 5 shifts, 0.26 eV (12%) too large; O 1s was, on average over 15 shifts, 0.02 eV (1%) off. In r²SCAN, a cell of twice the area moved six shifts in three clean stacks by up to 0.04 eV (4% of a shift of 1 eV), and a 4 × 4 mesh of k-points by up to 0.01. A shift between two layers includes this model's interface dipole. Its error can only be judged from the band offsets, which have the functional's own error too. In our DFT code's HSE06 its barrier for holes from amorphous InGaZnO₄ into amorphous SiO₂, as a mean over its interfaces, is 0.48 eV (30%) under one laboratory's measurement. Over this study's defects the size checks average 0.02, 0.03 and 0.07 eV at charges 0, ±1 and ±2 (about 9, 3 and 6% of the initial-state changes), though far-reaching forms have none. At ±3 and ±4, where few have one, the correction for the defect's images averages 0.4 eV (25%). No higher charge has one, so those are the least sure. ", "notes": ["With the defect in charge +2, in a cell of twice the area, where it may have relaxed to another form, the potential at these atoms differs by up to 0.34 eV in our DFT code's HSE06.", "A hole and its periodic images can pull an empty level under the filled ones, and the lowest state then has electrons in that level, which sudden photoemission need not put there. Where that happened or was likely, or the run didn't settle, the value is instead that of the state which direct minimisation reaches from the ground state's orbitals, with no empty bands, of which VASP warns. That is so in r²SCAN for Si143 in charge +2, and in r²SCAN and PBEsol for Si172 in charge +2.", "No value is given where the hole pulls an empty level under the filled ones, and draws electrons into it, which sudden photoemission need not do. That is so in PBEsol for Si143 in charge +2."], "conventions": "A shift is positive where the binding energy is higher, and counts from a layer's mean line in the clean stack: Si 2p from that of the amorphous SiO₂ and O 1s from that of the amorphous InGaZnO₄. A mean line is that of the layer's regular inner atoms, with their mean initial state and the mean screening of up to three of them. A shift's initial-state part is that of the core's Kohn–Sham level in the ground state, and its final-state part is the rest, which comes from how the hole is screened. Each binding energy is calculated as a difference from the same line in a gas, and put on an absolute scale by the measured Si 2p at 107.3 eV in SiH₄ (as given in Ozaki, arXiv:1607.05544, 2016) and O 1s at 539.9 eV in H₂O (as given in Huang, J. Chem. Theory Comput., 20, 7990, 2024). A shift uses no measured value. The valence edge of amorphous InGaZnO₄ is its bulk's, at the layer's middle in the clean stack, in each functional's own bands, and a crystal's includes spin–orbit coupling. Its distance from this cell's last filled level is our DFT code's, with r²SCAN's for PBEsol. A measurement from the Fermi level is higher by that level's height over the edge. An IAO charge is an atom's charge in our DFT code's intrinsic atomic orbitals, in HSE06, without the hole. Atoms keep their numbers in the clean stack. A depth counts from the plane that divides two layers, which an interface's own atoms can lie on either side of. Interface 1 is amorphous InGaZnO₄ under amorphous SiO₂. Interface 2 is amorphous InGaZnO₄ over amorphous SiO₂. Added atoms follow the last. A change is an atom's binding energy with the defect, less its own in the clean stack. Places in Å count from the defect's centre, with z across the layers. A size check is what a cell of twice the area, relaxed again, would add to a line's initial-state part, going by the potential at that atom in our DFT code's HSE06. The values don't include it.", "mean_lines_of_the_clean_stack": [{"line": "O 1s", "layer": "amorphous InGaZnO₄", "inner_atoms": 46, "of_which_a_hole_counts_in_the_mean": 3, "shift_eV": "the zero", "O 1s binding energy from the valence edge of amorphous InGaZnO₄, eV": {"HSE06": 527.93, "r²SCAN": 528.75, "PBEsol": 529.07}, "standard_deviation_of_their_initial_state_shifts_in_PBEsol_eV": 0.33, "slope_of_the_layer's_initial_state_shifts_along_z_in_PBEsol_eV_per_nm": -0.07, "part of the line that is screening by the other layers, in the continuum model, eV": 0.04}, {"line": "Si 2p", "layer": "amorphous SiO₂", "inner_atoms": 18, "of_which_a_hole_counts_in_the_mean": 3, "shift_eV": "the zero", "Si 2p binding energy from the valence edge of amorphous InGaZnO₄, eV": {"HSE06": 100.71, "r²SCAN": 101.47, "PBEsol": 101.47}, "standard_deviation_of_their_initial_state_shifts_in_PBEsol_eV": 0.28, "slope_of_the_layer's_initial_state_shifts_along_z_in_PBEsol_eV_per_nm": -0.48, "part of the line that is screening by the other layers, in the continuum model, eV": -0.09}, {"line": "O 1s", "layer": "amorphous SiO₂", "inner_atoms": 34, "of_which_a_hole_counts_in_the_mean": 3, "shift_eV": {"HSE06": 1.82, "r²SCAN": 1.83, "PBEsol": 1.73}, "O 1s binding energy from the valence edge of amorphous InGaZnO₄, eV": {"HSE06": 529.75, "r²SCAN": 530.58, "PBEsol": 530.8}, "standard_deviation_of_their_initial_state_shifts_in_PBEsol_eV": 0.21, "slope_of_the_layer's_initial_state_shifts_along_z_in_PBEsol_eV_per_nm": -0.48, "part of the line that is screening by the other layers, in the continuum model, eV": -0.09}], "the_same_atoms_in_the_clean_stack": [{"atom": "Si143", "place": "4.8 Å into the amorphous SiO₂ from interface 1", "bonds_angstrom": {"O193": 1.609, "O116": 1.614, "O244": 1.622, "O140": 1.651}, "iao_charge": 1.84, "Si 2p shift, eV": {"HSE06": -0.04, "r²SCAN": -0.05, "PBEsol": -0.04}, "parts_of_PBEsol's_shift_eV": {"initial_state": 0.02, "final_state": -0.06}}, {"atom": "Si172", "place": "5.5 Å into the amorphous SiO₂ from interface 1", "bonds_angstrom": {"O91": 1.628, "O200": 1.629, "O140": 1.63, "O203": 1.641}, "iao_charge": 1.81, "Si 2p shift, eV": {"HSE06": -0.02, "r²SCAN": -0.03, "PBEsol": -0.03}, "parts_of_PBEsol's_shift_eV": {"initial_state": 0.0, "final_state": -0.03}}, {"atom": "O182", "place": "4.6 Å into the amorphous SiO₂ from interface 1", "bonds_angstrom": {"Si153": 1.591, "Si145": 1.626}, "bond_angles_degrees": [132], "iao_charge": -0.93, "O 1s shift, eV": {"HSE06": 2.0, "r²SCAN": 2.01, "PBEsol": 1.89}, "parts_of_PBEsol's_shift_eV": {"initial_state": 0.1, "final_state": 1.79}}], "with_the_defect": [{"charge": "+2", "net_spin_moment_mu_B": 0, "Fermi levels at which our DFT code's HSE06 has it lowest of the charges that stayed at the defect, in eV over the valence edge of amorphous InGaZnO₄ where that layer comes nearest, in a gap of 2.62 eV": [0.0, 1.91], "place": "4.4 Å into the amorphous SiO₂ from interface 1", "new_bonds_angstrom": {"Si143–O182": 1.88, "Si172–O229": 1.77}, "atoms_with_a_hole": [{"atom": "Si143", "which": "2.9 Å from the defect's centre", "place": "4.9 Å into the amorphous SiO₂ from interface 1", "bonds_angstrom": {"O193": 1.565, "O116": 1.6, "O244": 1.619, "O182": 1.876}, "iao_charge": 1.84, "Si 2p shift, eV": {"HSE06": 2.33, "r²SCAN": 2.29}, "change_eV": {"HSE06": 2.37, "r²SCAN": 2.34}, "size_check_eV": -0.05}, {"atom": "Si172", "which": "2.1 Å from the defect's centre", "place": "5.9 Å into the amorphous SiO₂ from interface 1", "bonds_angstrom": {"O91": 1.567, "O200": 1.617, "O203": 1.621, "O229": 1.768}, "iao_charge": 1.85, "Si 2p shift, eV": {"HSE06": 2.43, "r²SCAN": 2.43, "PBEsol": 2.32}, "parts_of_PBEsol's_shift_eV": {"initial_state": 2.33, "final_state": -0.01}, "change_eV": {"HSE06": 2.46, "r²SCAN": 2.46, "PBEsol": 2.35}, "parts_of_PBEsol's_change_eV": {"initial_state": 2.33, "final_state": 0.02}, "size_check_eV": 0.0}, {"atom": "O182", "which": "4.6 Å from the defect's centre", "place": "4.8 Å into the amorphous SiO₂ from interface 1", "bonds_angstrom": {"Si153": 1.75, "Si145": 1.769, "Si143": 1.876}, "bond_angles_degrees": [118, 120, 122], "iao_charge": -0.84, "O 1s shift, eV": {"HSE06": 4.99, "r²SCAN": 4.93, "PBEsol": 4.64}, "parts_of_PBEsol's_shift_eV": {"initial_state": 3.36, "final_state": 1.28}, "change_eV": {"HSE06": 2.98, "r²SCAN": 2.92, "PBEsol": 2.75}, "parts_of_PBEsol's_change_eV": {"initial_state": 3.26, "final_state": -0.51}, "size_check_eV": 0.34}], "near_atoms_angstrom": {"O91": [0.44, -0.78, 1.5], "Si172": [-1.12, -0.93, 1.54], "O116": [0.83, 2.35, 0.91], "O200": [-1.9, 0.46, 1.84], "Si143": [2.27, 1.74, 0.54], "Si169": [2.03, -0.97, 1.86], "O203": [-1.92, -2.11, 0.77], "O193": [2.71, 1.18, -0.85], "O244": [2.67, 0.51, 1.51], "O104": [-2.56, -0.1, -1.84], "O134": [0.92, 1.51, -2.63], "O97": [2.36, -2.34, 1.03], "O87": [-0.64, -0.76, -3.41], "Si168": [2.48, 1.58, -2.41], "O229": [-1.71, -1.59, 3.07], "O190": [0.17, 2.06, 3.37], "Si171": [0.52, 3.19, 2.3], "O182": [3.09, 3.42, 0.43]}, "PBEsol's initial-state changes of the near atoms' lines, with no hole, eV": {"O91 1s": 2.73, "Si172 2p": 2.33, "O116 1s": 1.88, "O200 1s": 2.11, "Si143 2p": 2.35, "Si169 2p": 2.43, "O203 1s": 1.94, "O193 1s": 1.41, "O244 1s": 2.14, "O104 1s": 0.48, "O134 1s": 0.71, "O97 1s": 1.56, "O87 1s": 0.4, "Si168 2p": 0.8, "O229 1s": 3.25, "O190 1s": 1.42, "Si171 2p": 1.55}}, {"charge": "0", "net_spin_moment_mu_B": 0, "Fermi levels at which our DFT code's HSE06 has it lowest of the charges that stayed at the defect, in eV over the valence edge of amorphous InGaZnO₄ where that layer comes nearest, in a gap of 2.62 eV": [1.92, 2.62], "place": "4.4 Å into the amorphous SiO₂ from interface 1", "new_bonds_angstrom": {"Si143–Si172": 2.49}, "atoms_with_a_hole": [{"atom": "Si143", "which": "1.5 Å from the defect's centre", "place": "4.9 Å into the amorphous SiO₂ from interface 1", "bonds_angstrom": {"O193": 1.622, "O116": 1.624, "O244": 1.638, "Si172": 2.492}, "iao_charge": 1.44, "Si 2p shift, eV": {"HSE06": -0.67, "r²SCAN": -0.73, "PBEsol": -0.63}, "parts_of_PBEsol's_shift_eV": {"initial_state": -0.04, "final_state": -0.59}, "change_eV": {"HSE06": -0.63, "r²SCAN": -0.68, "PBEsol": -0.59}, "parts_of_PBEsol's_change_eV": {"initial_state": -0.07, "final_state": -0.52}, "size_check_eV": -0.01}, {"atom": "Si172", "which": "1.5 Å from the defect's centre", "place": "5.5 Å into the amorphous SiO₂ from interface 1", "bonds_angstrom": {"O200": 1.644, "O91": 1.644, "O203": 1.668, "Si143": 2.492}, "iao_charge": 1.31, "Si 2p shift, eV": {"HSE06": -0.78, "r²SCAN": -0.83, "PBEsol": -0.75}, "parts_of_PBEsol's_shift_eV": {"initial_state": -0.15, "final_state": -0.6}, "change_eV": {"HSE06": -0.76, "r²SCAN": -0.81, "PBEsol": -0.72}, "parts_of_PBEsol's_change_eV": {"initial_state": -0.15, "final_state": -0.57}, "size_check_eV": -0.01}, {"atom": "O182", "which": "4.9 Å from the defect's centre", "place": "4.7 Å into the amorphous SiO₂ from interface 1", "bonds_angstrom": {"Si153": 1.589, "Si145": 1.625}, "bond_angles_degrees": [133], "iao_charge": -0.93, "O 1s shift, eV": {"HSE06": 2.04, "r²SCAN": 2.05, "PBEsol": 1.92}, "parts_of_PBEsol's_shift_eV": {"initial_state": 0.12, "final_state": 1.8}, "change_eV": {"HSE06": 0.03, "r²SCAN": 0.03, "PBEsol": 0.03}, "parts_of_PBEsol's_change_eV": {"initial_state": 0.03, "final_state": 0.0}, "size_check_eV": -0.02}], "near_atoms_angstrom": {"Si172": [-0.75, -0.58, 1.14], "Si143": [1.12, 0.92, 0.47], "O193": [2.2, 1.04, -0.73], "O91": [0.27, -1.29, 2.22], "O116": [0.59, 2.4, 0.88], "O200": [-1.72, 0.46, 1.96], "O203": [-1.78, -1.84, 0.8], "O244": [2.15, 0.31, 1.59], "Si169": [1.86, -1.19, 2.12], "O104": [-2.6, -0.01, -1.9], "O134": [0.8, 1.66, -2.71], "O97": [2.27, -2.32, 1.01], "O87": [-0.65, -0.76, -3.39], "Si168": [2.3, 1.57, -2.24], "Si171": [0.46, 3.26, 2.26], "O128": [0.63, -2.91, -2.69], "O190": [0.23, 2.16, 3.41], "O182": [2.9, 3.99, 0.29]}, "PBEsol's initial-state changes of the near atoms' lines, with no hole, eV": {"Si172 2p": -0.15, "Si143 2p": -0.07, "O193 1s": 0.01, "O91 1s": 0.0, "O116 1s": 0.09, "O200 1s": -0.01, "O203 1s": -0.14, "O244 1s": 0.04, "Si169 2p": -0.01, "O104 1s": 0.05, "O134 1s": 0.01, "O97 1s": 0.05, "O87 1s": -0.01, "Si168 2p": 0.07, "Si171 2p": 0.03, "O128 1s": 0.03, "O190 1s": -0.03}}], "agreement_of_the_functionals_on_the_changes": {"margin": 0.1, "all methods": {"on_each_atom's_sign": {"agree": 5, "disagree": 0, "too_close_to_tell": 1}, "on_each_pair's_order": {"agree": 14, "disagree": 0, "too_close_to_tell": 1}}, "r²SCAN against HSE06": {"on_each_atom's_sign": {"agree": 5, "disagree": 0, "too_close_to_tell": 1}, "on_each_pair's_order": {"agree": 14, "disagree": 0, "too_close_to_tell": 1}, "mean_difference": -0.0317, "mean_absolute_difference_as_percent_of_the_mean_size": 2.1, "mean_absolute_difference_in_changes_between_atoms_as_percent_of_their_mean_size": 1.6}, "PBEsol against HSE06": {"on_each_atom's_sign": {"agree": 4, "disagree": 0, "too_close_to_tell": 1}, "on_each_pair's_order": {"agree": 10, "disagree": 0}, "mean_difference": -0.052, "mean_absolute_difference_as_percent_of_the_mean_size": 6.1, "mean_absolute_difference_in_changes_between_atoms_as_percent_of_their_mean_size": 6.5}}, "median minutes for one hole on 32 CPUs, with each functional starting from the last one's orbitals": {"PBEsol": 6.6, "r²SCAN": 6.4, "HSE06": 70.2}, "run_times": ["single points of the ground state in VASP, in PBEsol, then r²SCAN, then HSE06, 3 runs (244 to 245 atoms): 4,567 to 9,187 s each on 32 vCPUs (AMD EPYC, Intel Xeon).", "single points with a core hole in VASP, in PBEsol, then r²SCAN, then HSE06, 16 runs (244 to 245 atoms): 3,062 to 11,864 s each on 32 vCPUs (AMD EPYC, Intel Xeon).", "single points with a core hole and no empty bands in VASP, from PBEsol's ground state, in PBEsol, then r²SCAN, 4 runs (244 atoms): 641 to 1,700 s each on 32 vCPUs (AMD EPYC, Intel Xeon)."]}